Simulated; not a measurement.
{"material": "amorphous Hf₈₉Ta₁₁ oxide", "family": "amorphous high-κ oxides", "design": {"base": "Hf", "second": "Ta", "second_percent": 11, "third": null, "third_percent": 0, "fourth": null, "fourth_percent": 0, "nitrogen": 0}, "nominal_atomic_percent": {"Hf": 29.13, "O": 67.27, "Ta": 3.6}, "method": "The learned potential PET-MAD-S 1.6 cooled 6 melts of about 100 atoms (starting temperature 4100 to 4400 K) at 91 to 97 K/ps, with its pressure corrected to DFT's, to 45% of their starting temperature, and then to 300 K in a few ps. r²SCAN+rVV10 then relaxed each glass's atoms and volume at 0 K. Springs kept the hot anions from pairing. So fast a quench leaves more disorder than a real glass has, and the composition may really crystallise or unmix. VASP then calculated the cells in r²SCAN+rVV10 at one k-point, without spin. A cell counts as relaxed if no force is over 0.15 eV/Å. A learned potential proposes how the ions follow a strain or a field, and directions in which it slides are pinned. That can leave one cell's modulus a fifth too high. The moduli are Voigt's averages, an upper bound. Neighbours are counted within 1.32 times the cation's usual distance to its three nearest anions, and their means are over the cations. The mean bond length averages each kind of bond's median. The formation energy is from the elements' crystals and molecules, whose runs had their own cutoff and k-meshes, with no correction. The electrons' responses are plain r²SCAN's. The spectrum is of independent electrons on a finer mesh, with the empty bands raised by HSE06's shift. Tauc's line is fitted where α is 30,000 to 200,000 per cm, and no gap is given where it ends well below the cells' lowest transitions. The index is at 633 nm, from ε∞ in a finite field, with that spectrum's dispersion.", "check_against_measurements": {"summary": "Against measurements on dense films and bulk glasses of oxides and oxynitrides, this method's mean error, and its root-mean-square error in a change, were: density 1% low and 5% (45 cases); Young's modulus 18% low and 21% (29 cases); index 1% high and 3% (34 cases); dielectric constant κ 3% low and 37% (76 cases); Tauc gap 13% low and 23% (31 cases, and 1 with no value). Over amorphous materials of all sorts, they were 1% high and 2% for 50 bond lengths, and 1% high and 13% for 53 coordination numbers. No formation energy or thermal conductivity was compared.", "properties": {"density": {"bar": "met", "least_change_taken_as_resolved": "12%"}, "Young's modulus": {"bar": "missed, with an error in a change of 21% (23% among films), against a bar of 11% and 64% for predicting no change", "least_change_taken_as_resolved": "26%"}, "refractive index": {"bar": "missed, with an error in a change of 4.1% among films, against a bar of 3.5% and 19% for predicting no change", "least_change_taken_as_resolved": "7%"}, "dielectric constant κ": {"bar": "missed, with an error in a change of 37% (45% among films), against a bar of 15% and 90% for predicting no change", "least_change_taken_as_resolved": "57%"}, "Tauc gap": {"bar": "missed, with an error in a change of 23%, against a bar of 9% and 39% for predicting no change", "least_change_taken_as_resolved": "26%"}, "mean bond length": {"bar": "missed, with an error in a change of 2.7% among films, against a bar of 2% and 22% for predicting no change", "least_change_taken_as_resolved": "4%"}, "mean coordination number": {"bar": "missed, with an error in a change of 13% (15% among films), against a bar of 10% and 69% for predicting no change", "least_change_taken_as_resolved": "17%"}}}, "density_g_per_cm3": {"mean": 9.351, "standard_error": 0.08, "cells": 6}, "youngs_modulus_gpa": {"mean": 142.653, "standard_error": 2.804, "cells": 6}, "refractive_index": {"mean": 2.112, "standard_error": 0.009, "cells": 4}, "static_dielectric_constant": {"mean": 20.587, "standard_error": 0.82, "cells": 4}, "tauc_gap_ev": {"mean": 5.013, "standard_error": 0.076, "cells": 4}, "mean_coordination": {"mean": 6.406, "standard_error": 0.045, "cells": 6}, "mean_bond_length_angstrom": {"mean": 2.097, "standard_error": 0.003, "cells": 6}, "formation_energy_ev_per_atom": {"mean": -3.637, "standard_error": 0.007, "cells": 6}, "reuss_lower_bound_on_youngs_modulus_gpa": 118.284, "neighbours": {"Hf": {"O": {"number": 6.451, "median_distance_angstrom": 2.11}}, "O": {"Hf": {"number": 2.788, "median_distance_angstrom": 2.11}, "Ta": {"number": 0.328, "median_distance_angstrom": 1.989}}, "Ta": {"O": {"number": 6.045, "median_distance_angstrom": 1.989}}}, "spectrum": {"note": "Near and below the gap it includes the defect states that so fast a quench leaves.", "photon_energy_ev": [4.0, 4.5, 5.0, 5.5, 6.0, 6.5, 7.0, 7.5, 8.0], "epsilon_2": [0.0, 0.001, 0.036, 0.271, 0.957, 1.954, 3.425, 4.632, 5.334]}, "notes_on_the_results": {"remarks": ["HSE06's highest filled and lowest empty levels at Γ, which may be a defect's, lie 5.13, 4.89, 4.52, 5.08 eV apart in the cells. It puts the six levels on each side of the gap 1.09 eV further apart, on average, than r²SCAN does.", "Tauc's line is fitted to the cells' mean r²SCAN spectrum of independent electrons, raised by that much, where α is 30,000 to 200,000 cm⁻¹. α first reaches 10,000 cm⁻¹ at 5.25 eV and 100,000 cm⁻¹ at 5.95 eV.", "The cells' own indices are 2.103, 2.125, 2.092, 2.126, and those cells' mean density is 9.386 g/cm³."]}, "run_times": ["melt and quench on the learned potential PET-MAD-S 1.6 (with VASP's single points, to correct its pressure), 6 runs (97 to 101 atoms): 5,211 to 7,872 s each on 4 vCPUs (AMD EPYC, Intel Xeon).", "r²SCAN+rVV10 relaxation in VASP, 6 runs (97 to 101 atoms): 341 to 1,089 s each on 16 vCPUs (AMD EPYC, Intel Xeon).", "r²SCAN response to a field in VASP, 4 runs (97 to 101 atoms): 1,085 to 1,939 s each on 16 vCPUs (AMD EPYC, Intel Xeon).", "r²SCAN+rVV10 force constants in VASP, 4 runs (97 to 101 atoms): 641 to 941 s each on 16 vCPUs (AMD EPYC).", "r²SCAN+rVV10 elastic constants in VASP, 6 runs (97 to 101 atoms): 815 to 1,327 s each on 16 vCPUs (AMD EPYC).", "HSE06 levels in VASP, 4 runs (97 to 101 atoms): 219 to 303 s each on 16 vCPUs (AMD EPYC, Intel Xeon).", "r²SCAN optical spectrum in VASP, 4 runs (97 to 101 atoms): 448 to 874 s each on 16 vCPUs (AMD EPYC, Intel Xeon)."]}